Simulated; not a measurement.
{"formula": "CaAu4Zn6", "space_group": "P-6m2", "property": "optical response and colour of a metal", "method": {"name": "r²SCAN", "program": "dft", "known_error": "In our tests on 21 metals, its reflectance near 633 nm missed the measured one by 4 percentage points in the median, but by 19 to 28 in copper, TiN and AuAl₂, and in an earlier test by 38 in VN."}, "notes": ["The spectrum is that of independent particles, without local fields or spin–orbit coupling. The free electrons' damping isn't calculated, but taken as 0.1 eV. The transitions between bands are smeared by 0.1 eV, and their lifetimes, which would smooth peaks and dips, are left out.", "A reflectance is a flat surface's at normal incidence, and the colour is that of its mirror reflection in daylight. They and ε are means over polarisations. The film is free-standing and has that mean ε, and the sunlight is AM1.5G. The sphere is far smaller than the wavelength, and a value for a range is a mean over photon energy.", "r²SCAN puts the filled d bands of Au too high, so any transitions from them begin too low, in a true metal by some tenths of an eV.", "The lowest plasmon is taken as the first energy at which ε₁ rises through zero with an ε₂ under 2, or under 5 if that zero is sharp. The strongest peak of energy loss can lie far higher. Over 8 eV ε₁ often grazes zero, so the plasmon can be many eV wide, and another zero could have counted. Its energy hasn't been tested against measurement."], "values": {"unscreened_plasma_energy_of_free_electrons_eV": 5.77, "least_unscreened_plasma_energy_over_polarisations_eV": 4.8, "polarisation_of_plasmon_and_onset": "along c", "lowest_plasmon_eV": 10.98, "interband_onset_eV": null, "reflectance_percent": {"450 nm": 79, "550 nm": 81, "633 nm": 80, "650 nm": 81}, "permittivity_at_633_nm": {"ε1": -22, "ε2": 15}, "interband_ε2": {"0.5 eV": 120, "0.75 eV": 83, "1 eV": 57, "1.25 eV": 42, "1.5 eV": 28, "2 eV": 15, "3 eV": 4.6, "5 eV": 5.2}, "plasmonic_quality_−ε1/ε2_at_633_nm": 1.4, "colour_CIELAB": {"L*": 92, "a*": -1, "b*": 2, "C*": 2}, "sunlight_absorbed_by_an_opaque_piece_percent": 19, "daylight_through_a_10_nm_film_percent": 25, "width_of_hyperbolic_range_eV": 0.0, "absorption_of_a_small_sphere_in_water_um2_per_um3": {"400 to 700 nm": 13, "700 to 1350 nm": 2.0}, "mean_interband_ε2_from_800_to_2500_nm": 62}, "structure": {"cell": {"a": 7.37, "c": 4.152}, "sites": [["Ca", "1a", 0, 0, 0], ["Au", "1c", "1/3", "2/3", 0], ["Au", "3k", 0.803, 0.197, 0.5], ["Zn", "3j", 0.5381, 0.4619, 0], ["Zn", "3k", 0.2044, 0.7956, 0.5]], "relaxed_in": "r²SCAN", "starting_structure": "a calculated one from the Alexandria database"}, "ground_state": {"method": "r²SCAN", "program": "dft", "energy_above_hull_meV_per_atom": 4, "magnetic_order": "none"}, "notes_on_the_results": {"notes": ["The free electrons' plasma energy is 5.77 eV (4.8 across c and 7.3 along c). The plasmon is given for light polarised along c, where the crystal conducts best. That polarisation's ε₁ first rises through zero at 3.79 eV, but with an ε₂ of 3.9 that is too damped to count as a plasmon. With such a loss a zero counts only if its width is under a fifth of its energy, and this one's width is 1.66 eV. The lowest zero that is sharp, or has little loss, is the plasmon at 10.98 eV.", "Up to 8 eV, the mean ε₂ of the transitions between bands has a local peak of 5.5 at 4.8 eV. For light polarised along c, the ε₂ of the transitions between bands is already over 1 at 0.3 eV, the lowest energy that is looked at, so no onset is given. A clear window, in which it stays under 1 just above the plasmon, is looked for only where the plasmon lies under 5 eV.", "At 633 nm, by axis, ε is −21 + 19i across c and −23 + 8.6i along c. Depending on the polarisation, it reflects 77% across c and 87% along c, a contrast of 10 points.", "Between 0.5 and 5 eV, a small sphere of it in water absorbs with its most prominent peak at 3.49 eV, where its cross-section for each volume is 100 μm² per μm³ and ε is −2.8 + 2.3i for the polarisation that absorbs most. The sphere's plasmon needs ε₁ near −3.5 and a small ε₂.", "From 3.79 eV to 3.90 eV, ε₁ is negative for one polarisation and positive for another, and that is the widest of several such stretches. But to count as hyperbolic it has to be larger in size than ε₂ in both, and no such range is 0.05 eV wide. Within that stretch it comes nearest at 3.84 eV, where ε is −3.3 + 5.2i across c and 0.16 + 4.5i along c."]}, "run_times": {"this_property": ["r²SCAN single point with independent-particle optics (11 atoms, 396 k-points, 146 bands, k·p interpolation between the k-points): 1.9 min on 4 vCPUs (AMD EPYC)."]}}